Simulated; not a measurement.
{"formula": "BaMg2P2", "space_group": "P-3m1", "property": "Raman spectrum", "method": {"name": "harmonic modes at Γ, from force constants by displacements in r²SCAN+rVV10, and Born charges and Raman tensors by perturbation theory in r²SCAN, with Placzek's formula for a powder's areas at 532 nm and 300 K, off resonance", "program": "The DFT code, with our own scripts for the modes, their symmetries and their areas", "known_error": "In our tests on 40 insulators, half of 110 measured Raman lines were met within 1.4%, and nine in ten within 7%; the line of largest area was the one that is measured strongest in 8 of 10 crystals (whose spectra we took from memory), and no efficiency was set against a measured one."}, "notes": ["Strongest means of largest area. Widths aren't calculated, and a narrow line may stand taller.", "Only a few kinds of bond are examined in naming a mode's motion, so it may also stretch others.", "The remaining notes are on the crystal's structure and ground state.", "The gap in r²SCAN+rVV10 is typically 20 to 30% too narrow, by our tests."], "caution": "Some of these results are doubtful; see the notes after them.", "structure": {"cell": {"a": 4.354, "c": 7.581}, "sites": [["Ba", "1a", 0, 0, 0], ["Mg", "2d", "1/3", "2/3", 0.3772], ["P", "2d", "1/3", "2/3", 0.7231]], "relaxed_in": "r²SCAN+rVV10", "starting_structure": "a calculated one from the Materials Project"}, "values": {"lines_allowed_by_symmetry": 4, "strongest_line_cm-1": 156, "strongest_line_percent_of_area": 61, "strongest_line_efficiency_1e-9_per_cm_per_sr": 790, "total_efficiency_1e-9_per_cm_per_sr": 1300, "lines": [{"frequency_cm-1": 156, "symmetry": "Eg", "area_percent_of_strongest": 100, "kinetic_energy_and_motion": "P 62%, Mg 38%"}, {"frequency_cm-1": 265, "symmetry": "A1g", "area_percent_of_strongest": 36, "kinetic_energy_and_motion": "Mg 89%"}, {"frequency_cm-1": 284, "symmetry": "A1g", "area_percent_of_strongest": 26, "kinetic_energy_and_motion": "P 89%"}, {"frequency_cm-1": 298, "symmetry": "Eg", "area_percent_of_strongest": 4, "kinetic_energy_and_motion": "Mg 62%, P 38%; stretches Mg–P"}], "optical_modes_by_where_symmetry_allows_them": {"Raman": "2A1g + 2Eg", "infrared": "2A2u + 2Eu"}, "mean_electronic_permittivity": 7.25}, "ground_state": {"method": "r²SCAN+rVV10", "program": "dft", "energy_above_hull_meV_per_atom": 0, "magnetic_order": "none"}, "notes_on_the_results": {"notes": ["With a least direct gap of only 2.07 eV in r²SCAN+rVV10, the Raman strengths are rough, and in our test a gap of 1.2 eV gave ZnO the wrong strongest line. They grow fast as a gap narrows, so any error in the gap shows in them, and a laser of 2.33 eV that is near the real gap, or above it, gives other strengths, by resonance.", "A separate calculation of its harmonic spectrum, by frozen waves, found no imaginary mode at its own wavevectors."]}, "run_times": {"this_property": ["r²SCAN+rVV10 finite-difference Γ-point phonons with their ground state (5 atoms, 144 k-points): 12 s on 16 vCPUs (AMD EPYC).", "r²SCAN DFPT permittivity and Born charges with their ground state (5 atoms, 144 k-points, further k-points of its own for the field's response): 28 s on 4 vCPUs (AMD EPYC).", "r²SCAN DFPT Raman tensors and χ⁽²⁾ with their ground state (5 atoms, 108 k-points, 320-point k-mesh for the density and further k-points of its own for the field's response): 42 s on 16 vCPUs (AMD EPYC).", "Together these used 16 vCPU-minutes."]}}